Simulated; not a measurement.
{"formula": "Ba3LaTa3O12", "space_group": "R3m", "property": "effective masses", "method": {"name": "r²SCAN without spin–orbit coupling or phonons, as the bare bands' conductivity masses, averaged over each edge's carriers at 300 K", "program": "The DFT code and BoltzTraP2 26.3.1", "known_error": "We have no test on bands as narrow as its holes', whose masses depend strongly on the functional, and whose real carriers often hop as small polarons, while in our tests the electrons' masses of 12 semiconductors were 8% off HSE06's."}, "notes": ["A carrier's mass is the harmonic mean over directions.", "The distance to the next band is the least at one k-point, among the states within 0.1 eV of the edge.", "Spin–orbit coupling on its heavy atoms can change the masses markedly.", "Values are capped at 50 mₑ. A heavier mass is only rough, and the interpolation's noise can make it far too light.", "Coordinates of k are in the reciprocal axes of the conventional cell.", "The remaining notes are on the crystal's structure and ground state.", "In a wide-gap oxide of Ti, V, Nb, Ta, Mo or W, the gap in r²SCAN is typically 0 to 15% below the measured edge of absorption, by our tests."], "caution": "Some of these results are doubtful; see the notes after them.", "structure": {"cell": {"a": 5.751, "c": 27.678}, "sites": [["Ba", "3a", 0, 0, 0], ["Ba", "3a", 0, 0, 0.1546], ["Ba", "3a", 0, 0, 0.5776], ["La", "3a", 0, 0, 0.722], ["Ta", "3a", 0, 0, 0.2901], ["Ta", "3a", 0, 0, 0.4434], ["Ta", "3a", 0, 0, 0.8664], ["O", "9b", 0.1662, 0.8338, 0.3241], ["O", "9b", 0.1656, 0.8344, 0.9091], ["O", "9b", 0.1685, 0.8315, 0.078], ["O", "9b", 0.1689, 0.8311, 0.4934]], "relaxed_in": "r²SCAN", "starting_structure": "a calculated one from the Materials Project"}, "values": {"electron_mass_mₑ": 2.2, "electron_masses_by_direction_mₑ": {"in the ab plane": 1.4, "along c": "over 50"}, "electron_density_of_states_mass_mₑ": 5.9, "effective_density_of_conduction_states_at_300_K_per_cm3": 3.6e+20, "conduction_bottom_at": "zone-boundary point k = (0, 0, 1.5)", "distance_to_the_next_conduction_band_eV": 0.0, "hole_mass_mₑ": 4.5, "hole_masses_by_direction_mₑ": {"in the ab plane": 4.2, "along c": 5.0}, "hole_density_of_states_mass_mₑ": 7.0, "effective_density_of_valence_states_at_300_K_per_cm3": 4.7e+20, "valence_top_at": "Γ", "distance_to_the_next_valence_band_eV": 0.0}, "ground_state": {"method": "r²SCAN", "program": "dft", "energy_above_hull_meV_per_atom": 42, "magnetic_order": "none"}, "notes_on_the_results": {"notes": ["Electrons, whose edge lies at the zone-boundary point k = (0, 0, 1.5): 1.45 mₑ in the ab plane and 91 along c, with a harmonic mean of 2.16. Their density-of-states mass, with all bands and valleys, is 5.87 mₑ. Two bands meet at the edge.", "HSE06 puts the conduction bottom at Γ, so the electrons' masses may differ from these.", "With spin–orbit coupling the conduction bottom is at Γ, so the electrons' masses may differ from these."]}, "run_times": {"this_property": ["r²SCAN single point with band energies, 2 runs (19 atoms, 32 k-points): 22 s (bands at 28 k-points) and 23 s (bands at 33 k-points) on 4 vCPUs (AMD EPYC).", "r²SCAN single point with band energies, 4 runs (19 atoms, 32 k-points): from 28 s (bands at 151 k-points) to 46 s (bands at 320 k-points) on 16 vCPUs (AMD EPYC), summing to 2.4 min.", "BoltzTraP2, band interpolation and Boltzmann transport (19 atoms, 12 bands, 446 irreducible k-points): 20 s on 4 vCPUs (Intel Xeon).", "Together these used 42 vCPU-minutes."]}}